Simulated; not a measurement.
{"formula": "ZrS3", "space_group": "P2_1/m", "property": "relaxed structure and ground state", "method": {"name": "r²SCAN+rVV10", "program": "dft", "in_general": "The crystal is relaxed with density functional theory in a plane-wave PAW code, using r²SCAN+rVV10, with spin. That is r²SCAN, a meta-GGA functional, with the nonlocal rVV10 term for dispersion forces. DFT starts from a learned potential's guess (PET-MAD or PET-OMat) where that lies near the starting structure, and from the starting structure too where the guess goes far. A few collinear magnetic orders are tried wherever a moment survives, and the relaxation keeps the starting symmetry unless such an order lowers it. All this is at 0 K, for perfectly ordered crystals, without zero-point energy, spin–orbit coupling or a Hubbard U."}, "structure": {"cell": {"a": 5.147, "b": 3.637, "c": 9.014, "beta": 97.38}, "sites": [["Zr", "2e", 0.2153, 0.25, 0.3453], ["S", "2e", 0.0274, 0.25, 0.8285], ["S", "2e", 0.626, 0.25, 0.8317], ["S", "2e", 0.7375, 0.25, 0.4456]], "relaxed_in": "r²SCAN+rVV10", "starting_structure": "a calculated one from the Materials Project", "before_relaxation": {"space_group": "P2_1/m", "cell": {"a": 5.178, "b": 3.652, "c": 9.198, "beta": 97.42}, "sites": [["Zr", "2e", 0.2152, 0.25, 0.3482], ["S", "2e", 0.0234, 0.25, 0.8238], ["S", "2e", 0.6257, 0.25, 0.8241], ["S", "2e", 0.7379, 0.25, 0.4472]]}}, "values": {"volume_Å3_per_atom": 20.92, "density_g_per_cm3": 3.72, "formation_energy_eV_per_atom": -1.439, "cohesive_energy_eV_per_atom": 5.24, "band_gap_eV": 1.44, "least_direct_gap_eV": 1.53, "magnetic_order": "none"}, "notes_on_the_results": {"notes": ["Relaxed ZrS₃: space group P2_1/m, 8 atoms in the primitive cell, 20.92 Å³ per atom, 3.72 g/cm³", "Neighbours: Zr has 8 S at 2.61 to 2.73 Å. S1 has 1 S at 2.07 Å and 2 Zr at 2.61 Å. S2 has 1 S at 2.07 Å and 2 Zr at 2.62 Å. S3 has 4 Zr (2 at 2.61, 1 at 2.72 and 1 at 2.73 Å). The shortest Zr–Zr distance is 3.64 Å.", "The strongest bonds, judged by their lengths, form layers, and the shortest contact between those is S–S at 3.63 Å.", "Formation energy: −1.439 eV per atom, from ω-Zr (space group P6/mmm, lower in r²SCAN+rVV10 than its usual form) and orthorhombic S₈ (space group Fddd).", "Magnetism: no moments survive from a start with parallel spins.", "Band gap (r²SCAN+rVV10): 1.44 eV, indirect, from a point near k = (0.22, 0, −0.02) to the zone-boundary point k = (0, 0, 0.5). The least direct gap is 1.53 eV, at the zone-boundary point k = (0, 0, 0.5). Here k is in the reciprocal axes of the conventional cell."]}, "run_times": {"this_calculation": ["r²SCAN+rVV10 single point (8 atoms, 60 k-points, spin-polarised): 5 s on 4 vCPUs (AMD EPYC).", "r²SCAN+rVV10 relaxation (8 atoms, 60 k-points, 8 steps): 7 s on 4 vCPUs (AMD EPYC).", "r²SCAN+rVV10 relaxation (8 atoms, 210 k-points, 3 steps): 5 s on 16 vCPUs (AMD EPYC).", "r²SCAN+rVV10 single point with band energies (8 atoms, 60 k-points, bands at 125 k-points): 4 s on 16 vCPUs (AMD EPYC).", "r²SCAN+rVV10 single point with band energies, 2 runs (8 atoms, 60 k-points): 5 s (bands at 10 k-points) and 7 s (bands at 38 k-points) on 4 vCPUs (AMD EPYC).", "Together these used 4.0 vCPU-minutes."]}}